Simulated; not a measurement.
{"material": "amorphous Sb₂₂Ge₁₄Se₆₄", "nominal_atomic_percent": {"Ge": 14.0, "Sb": 22.0, "Se": 64.0}, "how_its_cells_were_made": "A learned potential (a NEP) cooled 6 melts of about 100 atoms (starting temperature 1200 K) at 0.7 K/ps, under 0.3 GPa, and another, PET-MAD, annealed them. VASP, in r²SCAN+rVV10 without spin, then relaxed each glass's atoms and volume at 0 K. The melts were cooled under a load, which was chosen to bring six trial glasses near their measured densities. So fast a quench leaves more disorder than a real glass has, and the composition may really crystallise or unmix.", "cell": "Number 1 of 6. One cell's values scatter about the glass's.", "atoms_in_the_cell": {"Ge": 14, "Sb": 22, "Se": 64}, "structure": {"method": "A learned potential's quench, last relaxed in r²SCAN+rVV10 by our DFT code.", "cubic_cell_side_angstrom": 14.683, "positions_angstrom": {"Ge": [[7.97, 2.98, 0.45], [4.18, 2.34, 9.28], [1.71, 9.11, 11.43], [10.53, 11.81, 13.12], [7.13, 12.33, 7.14], [14.21, 12.98, 8.09], [11.06, 6.54, 5.84], [11.34, 11.49, 2.12], [7.58, 6.04, 6.83], [13.14, 6.29, 14.32], [6.23, 6.38, 1.01], [5.55, 0.59, 2.03], [12.56, 1.41, 9.19], [5.29, 6.87, 3.9]], "Sb": [[3.91, 1.1, 12.11], [7.67, 13.94, 13.49], [8.42, 11.06, 10.38], [11.48, 7.09, 10.48], [4.17, 0.95, 5.6], [0.54, 12.4, 4.94], [6.12, 8.13, 9.0], [1.23, 7.56, 1.62], [2.75, 11.52, 13.6], [14.13, 13.66, 11.74], [0.12, 7.16, 5.56], [8.18, 13.12, 3.5], [12.26, 0.7, 5.63], [10.41, 9.76, 5.19], [9.47, 2.76, 4.1], [2.04, 2.11, 2.25], [13.68, 3.43, 1.16], [6.02, 13.89, 9.81], [13.85, 14.03, 1.3], [11.04, 3.42, 12.16], [3.69, 10.21, 3.59], [0.73, 6.2, 9.61]], "Se": [[3.5, 10.68, 11.27], [2.7, 3.42, 10.64], [1.41, 5.94, 3.64], [14.38, 1.37, 10.71], [8.62, 2.59, 12.89], [6.6, 8.24, 2.46], [10.5, 2.35, 9.83], [1.22, 9.91, 2.8], [6.02, 7.22, 13.49], [1.59, 13.92, 13.26], [3.9, 8.21, 5.25], [1.52, 5.69, 7.22], [12.56, 10.2, 3.66], [3.83, 7.98, 13.9], [13.01, 5.21, 9.51], [6.63, 11.61, 4.95], [12.75, 7.85, 12.63], [5.23, 13.36, 12.67], [13.34, 1.3, 14.38], [6.74, 14.68, 7.38], [0.13, 0.69, 3.3], [0.83, 14.37, 6.68], [2.99, 11.79, 5.52], [8.27, 5.19, 1.27], [0.31, 4.83, 14.02], [3.32, 14.55, 2.17], [11.74, 8.42, 7.08], [12.96, 5.44, 5.02], [4.31, 5.54, 2.13], [12.02, 13.84, 8.57], [6.47, 5.1, 4.93], [0.73, 12.3, 9.97], [9.72, 4.97, 7.03], [5.5, 11.43, 8.58], [11.51, 4.71, 0.45], [9.72, 5.56, 11.56], [13.06, 2.61, 7.22], [7.47, 8.38, 6.75], [13.84, 11.1, 6.75], [6.43, 5.52, 8.82], [9.09, 10.86, 2.5], [8.96, 14.11, 11.17], [11.53, 13.82, 2.5], [0.37, 8.8, 9.51], [8.16, 8.45, 10.54], [2.63, 6.98, 12.1], [9.26, 11.69, 7.9], [3.45, 14.67, 9.65], [6.36, 1.32, 4.12], [0.6, 10.05, 13.32], [12.12, 10.89, 14.62], [8.27, 11.36, 13.64], [6.07, 2.01, 10.74], [2.76, 2.91, 4.56], [9.73, 7.49, 4.11], [13.35, 7.75, 1.49], [12.01, 2.5, 3.71], [6.43, 13.12, 1.55], [4.72, 3.03, 7.11], [9.2, 1.47, 1.76], [5.66, 2.23, 0.3], [10.66, 14.23, 12.84], [10.97, 10.8, 11.04], [9.64, 0.86, 5.87]]}}, "density": {"method": "The volume that VASP's r²SCAN+rVV10 gave after the learned potential's quench.", "known_error": "It was about 4% under the measured density in 32 chalcogenide glasses and films.", "g_per_cm3": 4.59}, "thermal_conductivity": {"method": "Calculated by the harmonic theory of Allen and Feldman, in r²SCAN+rVV10 without spin, by our plane-wave PAW DFT code. That relaxed the cell's atoms again at its volume, to 0.003 eV/Å, and found its force constants by perturbation theory, at 300 eV and Γ. They were interpolated to 4×4×4 wavevectors, with the long-ranged forces of the Born charges. A mode's diffusivity sums its couplings to the others by the heat flux, and we gave that sum's delta function a Gaussian's standard deviation of 0.36 meV, which is four spacings of the lower half of the modes. The modes have Bose–Einstein statistics, and the structure is frozen at every temperature. Anharmonicity, the long free paths of sound waves, any electrons' heat and a film's interfaces are left out.", "known_error": "It usually reads low, and it failed its check on changes. For about 35 chalcogenide glasses and films at room temperature, it gave a median of about 0.75 of the measured value, and 0.6 to 1.15 for eight in ten. Most bulk selenides read about 0.7, as did Ge₂Sb₂Te₅, the best-measured film, while one laboratory's films and two Te-rich glasses mostly read high. It followed the changes among bulk Ge–Ga–Se glasses, but among like tellurides it did worse than assuming none. Other temperatures are unchecked, and many such glasses soften or crystallise below 600 K.", "at_300_k_w_per_m_k": 0.137, "along_x_y_and_z_at_300_k_w_per_m_k": [0.133, 0.127, 0.153], "by_temperature_w_per_m_k": {"100 K": 0.123, "150 K": 0.131, "200 K": 0.135, "250 K": 0.136, "300 K": 0.137, "400 K": 0.138, "500 K": 0.139, "600 K": 0.139}}, "dielectric_response": {"method": "Perturbation theory in r²SCAN+rVV10 by our DFT code, on one shifted k-point, with the ions' part from the harmonic modes at Γ. One soft mode can dominate that part in a cell.", "known_error": "These weren't checked against measurements, and defect levels in a quenched cell's gap can inflate them. In 99 chalcogenide cells the electronic constant was a median 6% above that of a method in VASP, and the static one 9%.", "electronic_dielectric_constant": 7.46, "static_dielectric_constant": 12.3, "mean_born_charges_e": {"Ge": 2.42, "Sb": 2.67, "Se": -1.45}}, "run_times": ["r²SCAN+rVV10 relaxation, perturbation theory with a field and Allen–Feldman sums in our DFT code (100 atoms): 1,299 s on 16 vCPUs (AMD EPYC)."]}